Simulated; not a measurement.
{"formula": "Sr2LaTaO6", "space_group": "C2/m", "property": "elastic stiffness", "method": {"name": "r²SCAN, from the stresses under strains of about 1% with the atoms relaxed, at 0 K", "program": "dft", "known_error": "In our tests of r²SCAN on semiconductors and insulators without moments, the bulk modulus was typically 6% from the measured one (167 crystals), and the shear modulus 4%, mostly too high (57)."}, "notes": ["The constants are the independent ones, in Voigt's notation, with x along a and y in the plane of a and b.", "The first three moduli are a polycrystal's, as Hill's means of Reuss's and Voigt's bounds, and they give the sound speeds and the Debye temperature. The hydrostatic bulk modulus is a single crystal's, in the limit of zero pressure. The minimum conductivity is Cahill's estimate of what vibrations alone would carry in the same solid fully disordered, at high temperature, and isn't the crystal's.", "An elastically stable crystal can still have unstable vibrations.", "The values leave out spin–orbit coupling.", "The remaining notes are on the crystal's structure and ground state.", "In a wide-gap oxide of Ti, V, Nb, Ta, Mo or W, the gap in r²SCAN is typically 0 to 15% below the measured edge of absorption, by our tests."], "caution": "Some of these results are doubtful; see the notes after them.", "structure": {"cell": {"a": 10.2, "b": 5.972, "c": 6.017, "beta": 124.05}, "sites": [["Sr", "4i", 0.2455, 0, 0.7243], ["La", "2a", 0, 0, 0], ["Ta", "2d", 0, 0.5, 0.5], ["O", "4i", 0.278, 0, 0.1702], ["O", "8j", 0.0625, 0.2662, 0.3388]], "relaxed_in": "r²SCAN", "starting_structure": "a calculated one from the Alexandria database"}, "values": {"bulk_modulus_GPa": 134, "shear_modulus_GPa": 48.4, "young_modulus_GPa": 130, "poisson_ratio": 0.34, "elastically_stable": true, "elastic_constants_GPa": {"C11": 229, "C12": 63.2, "C13": 104, "C22": 207, "C23": 114, "C33": 224, "C44": 70.8, "C55": 64.8, "C66": 19.7, "C15": 6.1, "C25": -11.2, "C35": -22.4, "C46": -12.2}, "density_g_per_cm3": 6.46, "hydrostatic_bulk_modulus_GPa": 133, "bulk_modulus_bounds_GPa": [133, 136], "shear_modulus_bounds_GPa": [40.4, 56.3], "universal_anisotropy_index": 2.0, "bulk_over_shear_modulus": 2.78, "young_moduli_along_x_y_z_GPa": [176, 148, 133], "linear_compressibilities_along_x_y_z_per_TPa": [2.7, 3.12, 1.71], "longitudinal_sound_speed_km_per_s": 5.54, "transverse_sound_speed_km_per_s": 2.74, "mean_sound_speed_km_per_s": 3.07, "debye_temperature_K": 369, "minimum_lattice_thermal_conductivity_W_per_m_K": 1.0}, "ground_state": {"method": "r²SCAN", "program": "dft", "energy_above_hull_meV_per_atom": 22, "magnetic_order": "none"}, "notes_on_the_results": {"notes": ["The crystal is so anisotropic that its polycrystal's shear modulus, and what follows from that, is only a rough guide.", "The remaining notes are on the crystal's structure and ground state.", "Another structure of this formula, one built by analogy with a form of Sr₂NdTaO₆, in space group P2_1/c, lies 16 meV per atom below the crystal."]}, "run_times": {"this_property": ["r²SCAN relaxation in a fixed cell for the elastic constants, 9 runs (10 atoms, 5×5×5 k-mesh): from 5 s (1 step) to 16 s (4 steps) on 16 vCPUs (AMD EPYC), summing to 96 s."]}}